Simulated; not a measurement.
{"series": "A metal's adatom takes a ligand from the terrace and desorbs (the metal and its face: Ru on Ru(0001); the element that it takes: Cl; the atoms of that element that it already has: 2; the atoms of that element on the cell's terrace: 4)", "what_changes": "its other ligands, which are O atoms", "about": "These values are gathered from the members' own records, and the series may have further members that aren't given here. A pair of members is compared in the methods that have both. The methods disagree on it if two put it in opposite orders, each by more than any stated margin, and it's otherwise too close to tell if one is within that margin. Signs are counted likewise. A percentage is null where the mean size is within the margin. Agreement between methods doesn't show that they're right.", "quantities": [{"quantity": "the reaction energy of the ligand's uptake, to the lowest adsorbed product found, in eV", "methods_and_checks": ["Plane-wave PAW DFT on slabs in the DFT code, with no zero-point terms. A learned potential proposed the structures, r²SCAN+rVV10 converged them, and any other method is a single point on those. This sort of step hasn't been checked against measurements. In a related check of 14 measured bonds of H, O, Cl and I atoms to metals, r²SCAN+rVV10 overbound by a mean 12% (28% in the four with a halogen), where RPBE erred by 5%. RPBE has no dispersion term, so can put a state that dispersion binds, as it does a large adsorbed molecule, far too high. The methods' agreement is therefore also counted without it."], "members": [{"member": "0", "note": "Its own record lists a doubt.", "r²SCAN+rVV10": 0.52, "rev-vdW-DF2": 0.64, "RPBE": 0.58}, {"member": "1", "note": "Its own record lists a doubt. One of its adsorbed product's ligands still sits in a hollow of the terrace.", "r²SCAN+rVV10": -0.07, "rev-vdW-DF2": -0.04, "RPBE": 0.09}], "agreement": {"margin": 0.03, "all methods but RPBE": {"on_each_member's_sign": {"agree": 2, "disagree": 0}, "on_each_pair's_order": {"agree": 1, "disagree": 0}}, "all methods": {"on_each_member's_sign": {"agree": 1, "disagree": 1}, "on_each_pair's_order": {"agree": 1, "disagree": 0}}, "rev-vdW-DF2 against r²SCAN+rVV10": {"on_each_member's_sign": {"agree": 2, "disagree": 0}, "on_each_pair's_order": {"agree": 1, "disagree": 0}, "mean_difference": 0.075, "mean_absolute_difference_as_percent_of_the_mean_size": 25.4, "mean_absolute_difference_in_changes_between_members_as_percent_of_their_mean_size": 15.3}, "RPBE against r²SCAN+rVV10": {"on_each_member's_sign": {"agree": 1, "disagree": 1}, "on_each_pair's_order": {"agree": 1, "disagree": 0}, "mean_difference": 0.11, "mean_absolute_difference_as_percent_of_the_mean_size": 37.3, "mean_absolute_difference_in_changes_between_members_as_percent_of_their_mean_size": 16.9}}}, {"quantity": "the desorption energy of the lowest adsorbed product found, in eV", "methods_and_checks": ["Plane-wave PAW DFT on slabs in the DFT code, with no zero-point terms. A learned potential proposed the structures, r²SCAN+rVV10 converged them, and any other method is a single point on those. This sort of step hasn't been checked against measurements. In a related check of 14 measured bonds of H, O, Cl and I atoms to metals, r²SCAN+rVV10 overbound by a mean 12% (28% in the four with a halogen), where RPBE erred by 5%. RPBE has no dispersion term, so can put a state that dispersion binds, as it does a large adsorbed molecule, far too high. The methods' agreement is therefore also counted without it."], "members": [{"member": "0", "note": "Its own record lists a doubt.", "r²SCAN+rVV10": 5.48, "rev-vdW-DF2": 5.25, "RPBE": 3.18}, {"member": "1", "note": "Its own record lists a doubt. One of its adsorbed product's ligands still sits in a hollow of the terrace.", "r²SCAN+rVV10": 6.13, "rev-vdW-DF2": 5.55, "RPBE": 3.25}], "agreement": {"margin": 0.03, "all methods but RPBE": {"on_each_member's_sign": {"agree": 2, "disagree": 0}, "on_each_pair's_order": {"agree": 1, "disagree": 0}}, "all methods": {"on_each_member's_sign": {"agree": 2, "disagree": 0}, "on_each_pair's_order": {"agree": 1, "disagree": 0}}, "rev-vdW-DF2 against r²SCAN+rVV10": {"on_each_member's_sign": {"agree": 2, "disagree": 0}, "on_each_pair's_order": {"agree": 1, "disagree": 0}, "mean_difference": -0.405, "mean_absolute_difference_as_percent_of_the_mean_size": 7.0, "mean_absolute_difference_in_changes_between_members_as_percent_of_their_mean_size": 53.8}, "RPBE against r²SCAN+rVV10": {"on_each_member's_sign": {"agree": 2, "disagree": 0}, "on_each_pair's_order": {"agree": 1, "disagree": 0}, "mean_difference": -2.59, "mean_absolute_difference_as_percent_of_the_mean_size": 44.6, "mean_absolute_difference_in_changes_between_members_as_percent_of_their_mean_size": 89.2}}}, {"quantity": "the reaction energy, to the product in the gas, in eV", "methods_and_checks": ["Plane-wave PAW DFT on slabs in the DFT code, with no zero-point terms. A learned potential proposed the structures, r²SCAN+rVV10 converged them, and any other method is a single point on those. This sort of step hasn't been checked against measurements. In a related check of 14 measured bonds of H, O, Cl and I atoms to metals, r²SCAN+rVV10 overbound by a mean 12% (28% in the four with a halogen), where RPBE erred by 5%. RPBE has no dispersion term, so can put a state that dispersion binds, as it does a large adsorbed molecule, far too high. The methods' agreement is therefore also counted without it."], "members": [{"member": "0", "note": "Its own record lists a doubt.", "r²SCAN+rVV10": 5.99, "rev-vdW-DF2": 5.89, "RPBE": 3.76}, {"member": "1", "note": "Its own record lists a doubt. One of its adsorbed product's ligands still sits in a hollow of the terrace.", "r²SCAN+rVV10": 6.06, "rev-vdW-DF2": 5.52, "RPBE": 3.35}], "agreement": {"margin": 0.03, "all methods but RPBE": {"on_each_member's_sign": {"agree": 2, "disagree": 0}, "on_each_pair's_order": {"agree": 0, "disagree": 1}}, "all methods": {"on_each_member's_sign": {"agree": 2, "disagree": 0}, "on_each_pair's_order": {"agree": 0, "disagree": 1}}, "rev-vdW-DF2 against r²SCAN+rVV10": {"on_each_member's_sign": {"agree": 2, "disagree": 0}, "on_each_pair's_order": {"agree": 0, "disagree": 1}, "mean_difference": -0.32, "mean_absolute_difference_as_percent_of_the_mean_size": 5.3, "mean_absolute_difference_in_changes_between_members_as_percent_of_their_mean_size": 628.6}, "RPBE against r²SCAN+rVV10": {"on_each_member's_sign": {"agree": 2, "disagree": 0}, "on_each_pair's_order": {"agree": 0, "disagree": 1}, "mean_difference": -2.47, "mean_absolute_difference_as_percent_of_the_mean_size": 41.0, "mean_absolute_difference_in_changes_between_members_as_percent_of_their_mean_size": 685.7}}}]}